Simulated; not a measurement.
{"formula": "La4Ir2Te", "space_group": "R-3m", "property": "relaxed structure and formation energy", "method": {"name": "r²SCAN+rVV10", "program": "our DFT code", "known_error": "On layered crystals in our tests, it missed measured formation enthalpies by 0.08 eV per atom and volumes by 1.9% on average. Its competing phases and elements may have used one too. Put on one zero, their energies agreed within 0.13 meV per atom in nine of ten, but about one magnetic run in fifty ended in another state."}, "notes": ["A learned potential took the relaxation's first steps, and DFT finished it. No distortion of lower symmetry was looked for, except any that an order of spins or orbitals brings, so the crystal may be unstable against one.", "The values with spin–orbit coupling rest on a further run, with no atom moved. All the others leave it out. In our tests on six compounds, our DFT code and VASP differed by 0.01 eV per atom on average in the coupling's effect on the formation energy.", "The hull is built from a list of measured and predicted phases of these elements, in the same method. Most of those were relaxed by a learned potential and then loosely by DFT, which in a few left the potential's cell as it was.", "In our tests the cohesive energies of 22 transition metals missed by 0.4 eV per atom on average, and a compound carries its elements' errors in proportion.", "The states at the Fermi level are averaged over about 0.1 eV.", "A label such as La1 counts that element's sites, in the structure's order.", "The formation energy is relative to double hcp La, fcc Ir and trigonal Te.", "Our list of phases has no other structure of this formula, so none was compared."], "values": {"formation_energy_eV_per_atom": -1.015, "energy_above_hull_meV_per_atom": 25, "cohesive_energy_eV_per_atom": 5.96, "band_gap_eV": 0.0, "states_at_fermi_level_per_eV_per_atom": 0.37, "unenhanced_sommerfeld_coefficient_mJ_per_K2_per_mol_of_atoms": 0.86, "density_g_per_cm3": 8.09, "volume_Å3_per_atom": 31.32, "magnetic_order": "none", "formation_energy_with_spin_orbit_eV_per_atom": -0.985, "band_gap_with_spin_orbit_eV": 0.0, "states_at_fermi_level_with_spin_orbit_per_eV_per_atom": 0.39, "dimensions_of_bonding": 2, "is_polar": false, "nearest_neighbours_Å": {"La–Ir": 2.84, "La–Te": 3.31}, "neighbours": {"La1": "3 Ir at 2.84 Å and 3 La at 3.92 Å", "La2": "3 Ir at 2.96 Å, 3 Te at 3.31 Å and 3 La at 3.92 Å", "Ir": "6 La (3 at 2.84 and 3 at 2.96 Å) [octahedron, angles 85 to 98°]", "Te": "6 La at 3.31 Å [TeLa₆ octahedron, angles 80 to 100°]"}, "lowest_mixture_of_other_formulas": [{"formula": "La5Ir3", "space_group": "P4/ncc", "share_of_atoms": 0.457, "formation_energy_eV_per_atom": -0.695, "structure_is_from": "the Materials Project"}, {"formula": "La6IrTe5", "space_group": "C2/m", "share_of_atoms": 0.343, "formation_energy_eV_per_atom": -1.688, "structure_is_by_analogy": true}, {"formula": "La4Ir3", "space_group": "I-43d", "share_of_atoms": 0.2, "formation_energy_eV_per_atom": -0.721, "structure_is_by_analogy": true}], "energy_above_that_mixture_meV_per_atom": 25}, "structure": {"cell": {"a": 4.263, "c": 41.786}, "sites": [["La", "6c", 0, 0, 0.1259], ["La", "6c", 0, 0, 0.2804], ["Ir", "6c", 0, 0, 0.4255], ["Te", "3a", 0, 0, 0]], "relaxed_in": "r²SCAN+rVV10", "before_relaxation": {"source": "a calculated one from the Alexandria database", "space_group": "R-3m", "cell": {"a": 4.287, "c": 42.172}, "sites": [["La", "6c", 0, 0, 0.1253], ["La", "6c", 0, 0, 0.2808], ["Ir", "6c", 0, 0, 0.425], ["Te", "3a", 0, 0, 0]]}}, "notes_on_the_results": {"notes": ["Through its 3 Te, La2 shares edges with 3 La, and corners with 9 La (La–Te–La 80 to 180°). That count leaves out Ir.", "The strongest bonds, judged by their lengths, form layers, and the shortest contact between those is La–La at 4.21 Å.", "The relaxed crystal is itself among the listed phases, one from Alexandria.", "No lower state came from starting with parallel or opposed spins."]}, "run_times": {"relaxation_and_ground_state": ["The learned potential PET-MAD, first guess at the structure, which DFT may not use (7 atoms): 13 s on 4 vCPUs (Intel Xeon).", "Our DFT code, r²SCAN+rVV10 single point, 10 runs: from 9 s (7 atoms, 128 k-points, light settings) to 63 s (14 atoms, 64 k-points, spin-polarised, light settings) on 4 vCPUs, summing to 3.5 min.", "Our DFT code, r²SCAN+rVV10 relaxation (7 atoms, 196 k-points, 5 steps): 12 s on 4 vCPUs (AMD EPYC 9R45).", "Our DFT code, r²SCAN+rVV10 single point with band energies (7 atoms, 256 k-points, bands at 111 k-points): 3 s on one H100 GPU.", "Our DFT code, r²SCAN+rVV10 single point with density of states (7 atoms, 100 k-points, 800-point k-mesh for the density of states): 24 s on 4 vCPUs (Intel Xeon Platinum 8259CL).", "Our DFT code, r²SCAN+rVV10+SOC single point with density of states (7 atoms, 100 k-points, 800-point k-mesh for the density of states): 19 s on 16 vCPUs (Intel Xeon).", "Together these used 22 vCPU-minutes and 3 s of an H100."]}}